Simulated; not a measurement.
{"formula": "Li2SnTeO6", "space_group": "Pnn2", "property": "phonon spectrum", "method": {"name": "harmonic phonons by finite displacements in r²SCAN", "program": "The DFT code for the forces and phonopy 4.13 for the interpolation, with our own scripts for the force constants and sums", "known_error": "In our tests of r²SCAN on insulators without moments, the highest optical frequency at Γ, without any longitudinal shift, was typically 1.3% from the measured one (91 crystals) and the entropy at 298 K 1.2% (62), with nine in ten within about 6 and 4%, but one soft polar mode was 30% too low."}, "notes": ["The force constants are from frozen waves at 8 distinct wavevectors, on a superlattice that is at least 9 Å across.", "The LO–TO splitting is from Born charges and ε∞ found by perturbation theory with r²SCAN.", "The optical frequencies at Γ are without the shift of the longitudinal modes.", "On a superlattice under 10 Å across the displacements may be off by 5% or more, since it has few of the long waves on which they rest.", "The sums over the modes are given whether or not the crystal survives to each temperature, and leave out anharmonicity and thermal expansion.", "An instability between the calculated wavevectors could be missed, as could a weak one to a uniform strain.", "The Debye temperature is that of a Debye spectrum with the same mean frequency, and can lie far from the usual one, which rests on the sound waves.", "The dispersion's lines are in the reciprocal axes of the conventional cell, and run from Γ up to the wave that doubles the primitive cell. A point with * is interpolated, which is least sure for the lowest branches, and can make a real mode imaginary. At ζ = 0 the longitudinal modes have their shift for that direction. On a superlattice under 10 Å across, a low mode with * can be off by half or more, as one was in our test of HfVGe.", "Wavevectors q are in the reciprocal axes of the conventional cell.", "The values leave out spin–orbit coupling.", "The remaining notes are on the crystal's structure and ground state.", "The gap in r²SCAN is typically 20 to 30% too narrow, by our tests."], "caution": "The crystal's structure or ground state is in some doubt; see the notes after the results.", "values": {"has_imaginary_modes": false, "highest_frequency_cm-1": 785, "optical_frequencies_at_gamma_cm-1": [79, 90, 134, 150, 153, 169, 179, 186, 189, 203, 216, 222, 250, 255, 256, 260, 261, 263, 278, 292, 296, 306, 306, 327, 329, 352, 353, 382, 387, 390, 405, 436, 437, 452, 454, 489, 491, 494, 499, 517, 528, 576, 576, 580, 609, 610, 610, 616, 646, 660, 671, 672, 696, 700, 703, 731, 776], "highest_longitudinal_frequency_at_gamma_cm-1": 785, "frequencies_at_zone_boundary_cm-1": {"q = (0, 0, 1/2)": [63, 63, 70, 70, 114, 114, 144, 144, 168, 168, 183, 183, 219, 219, 235, 235, 244, 244, 270, 270, 293, 293, 293, 293, 310, 310, 339, 339, 359, 359, 382, 382, 403, 403, 447, 447, 448, 448, 496, 496, 513, 513, 519, 519, 577, 577, 609, 609, 613, 613, 635, 635, 665, 665, 701, 701, 702, 702, 781, 781], "q = (0, 1/2, 0)": [77, 77, 103, 103, 142, 142, 154, 154, 168, 168, 185, 185, 205, 205, 231, 231, 244, 244, 253, 253, 259, 259, 294, 294, 312, 312, 342, 342, 361, 361, 373, 373, 398, 398, 435, 435, 467, 467, 484, 484, 501, 501, 525, 525, 579, 579, 613, 613, 621, 621, 646, 646, 669, 669, 695, 695, 725, 725, 749, 749], "q = (1/2, 0, 1/2)": [77, 77, 84, 84, 139, 139, 159, 159, 170, 170, 202, 202, 213, 213, 227, 227, 248, 248, 263, 263, 277, 277, 299, 299, 311, 311, 334, 334, 345, 345, 372, 372, 430, 430, 442, 442, 450, 450, 472, 472, 495, 495, 512, 512, 567, 567, 583, 583, 617, 617, 654, 654, 668, 668, 700, 700, 724, 724, 763, 763], "q = (1/2, 0, 0)": [83, 83, 106, 106, 113, 113, 155, 155, 178, 178, 196, 196, 211, 211, 233, 233, 249, 249, 252, 252, 290, 290, 297, 297, 305, 305, 331, 331, 352, 352, 368, 368, 434, 434, 436, 436, 450, 450, 480, 480, 492, 492, 511, 511, 562, 562, 588, 588, 616, 616, 651, 651, 669, 669, 700, 700, 722, 722, 766, 766], "q = (0, 1/2, 1/2)": [83, 83, 93, 93, 148, 148, 161, 161, 171, 171, 185, 185, 211, 211, 223, 223, 233, 233, 263, 263, 272, 272, 288, 288, 315, 315, 329, 329, 362, 362, 368, 368, 400, 400, 439, 439, 472, 472, 483, 483, 506, 506, 519, 519, 576, 576, 614, 614, 627, 627, 643, 643, 664, 664, 694, 694, 724, 724, 753, 753], "q = (1/2, 1/2, 1/2)": [96, 100, 114, 118, 138, 141, 141, 144, 176, 177, 200, 206, 215, 217, 228, 231, 236, 240, 250, 252, 256, 267, 278, 278, 294, 316, 321, 325, 334, 359, 367, 391, 433, 434, 434, 438, 452, 476, 480, 489, 502, 513, 514, 527, 568, 571, 586, 590, 621, 625, 642, 650, 677, 678, 679, 689, 732, 733, 738, 742], "q = (1/2, 1/2, 0)": [99, 99, 102, 102, 149, 149, 150, 150, 175, 175, 190, 190, 215, 215, 231, 231, 239, 239, 253, 253, 264, 264, 269, 269, 306, 306, 332, 332, 344, 344, 369, 369, 434, 434, 439, 439, 466, 466, 493, 493, 500, 500, 518, 518, 571, 571, 590, 590, 634, 634, 636, 636, 677, 677, 681, 681, 734, 734, 740, 740]}, "dispersion_cm-1": {"(ζ, 0, 0)": {"ζ = 0": [0, 0, 0, 79, 99, 134, 153, 166, 169, 179, 186, 189, 215, 216, 227, 250, 255, 260, 261, 263, 267, 292, 296, 299, 306, 316, 327, 329, 352, 353, 382, 387, 390, 405, 436, 437, 452, 461, 489, 493, 494, 508, 517, 528, 576, 576, 588, 610, 611, 616, 646, 649, 660, 672, 696, 698, 703, 731, 775, 776], "ζ = 1/4*": [48, 60, 76, 101, 104, 134, 145, 166, 170, 179, 191, 196, 207, 208, 238, 238, 252, 253, 254, 262, 276, 293, 293, 300, 304, 315, 332, 336, 339, 359, 373, 380, 400, 417, 433, 442, 462, 469, 472, 487, 499, 503, 510, 513, 569, 570, 585, 604, 612, 624, 633, 653, 669, 669, 697, 702, 710, 729, 769, 772], "ζ = 1/2": [83, 83, 106, 106, 113, 113, 155, 155, 178, 178, 196, 196, 211, 211, 233, 233, 249, 249, 252, 252, 290, 290, 297, 297, 305, 305, 331, 331, 352, 352, 368, 368, 434, 434, 436, 436, 450, 450, 480, 480, 492, 492, 511, 511, 562, 562, 588, 588, 616, 616, 651, 651, 669, 669, 700, 700, 722, 722, 766, 766]}, "(0, ζ, 0)": {"ζ = 0": [0, 0, 0, 80, 90, 142, 150, 157, 169, 179, 186, 189, 203, 216, 222, 250, 255, 256, 261, 263, 278, 289, 295, 299, 306, 325, 327, 329, 352, 353, 387, 389, 390, 405, 436, 452, 454, 474, 489, 491, 499, 507, 517, 532, 576, 580, 604, 609, 611, 616, 646, 655, 671, 672, 687, 696, 700, 731, 755, 776], "ζ = 1/4*": [46, 56, 87, 105, 118, 143, 147, 159, 159, 165, 174, 190, 206, 215, 233, 237, 241, 249, 258, 266, 274, 278, 290, 297, 300, 318, 338, 340, 356, 360, 377, 383, 393, 405, 437, 445, 461, 471, 472, 492, 497, 506, 525, 531, 575, 577, 608, 610, 613, 625, 645, 653, 668, 672, 686, 699, 705, 735, 747, 767], "ζ = 1/2": [77, 77, 103, 103, 142, 142, 154, 154, 168, 168, 185, 185, 205, 205, 231, 231, 244, 244, 253, 253, 259, 259, 294, 294, 312, 312, 342, 342, 361, 361, 373, 373, 398, 398, 435, 435, 467, 467, 484, 484, 501, 501, 525, 525, 579, 579, 613, 613, 621, 621, 646, 646, 669, 669, 695, 695, 725, 725, 749, 749]}, "(0, 0, ζ)": {"ζ = 0": [0, 0, 0, 79, 90, 134, 150, 153, 169, 179, 186, 189, 203, 220, 222, 255, 256, 260, 260, 263, 278, 292, 296, 303, 306, 306, 327, 350, 353, 372, 382, 390, 396, 405, 437, 446, 452, 454, 491, 494, 499, 517, 518, 528, 576, 580, 609, 610, 610, 616, 628, 646, 660, 671, 696, 700, 703, 704, 776, 785], "ζ = 1/4*": [35, 36, 60, 81, 86, 137, 149, 154, 156, 174, 179, 197, 204, 221, 227, 249, 251, 253, 256, 275, 285, 286, 296, 302, 307, 309, 331, 346, 355, 367, 381, 387, 399, 405, 441, 446, 450, 453, 493, 495, 503, 518, 519, 524, 576, 579, 609, 610, 611, 615, 630, 642, 661, 669, 698, 700, 703, 704, 777, 784], "ζ = 1/2": [63, 63, 70, 70, 114, 114, 144, 144, 168, 168, 183, 183, 219, 219, 235, 235, 244, 244, 270, 270, 293, 293, 293, 293, 310, 310, 339, 339, 359, 359, 382, 382, 403, 403, 447, 447, 448, 448, 496, 496, 513, 513, 519, 519, 577, 577, 609, 609, 613, 613, 635, 635, 665, 665, 701, 701, 702, 702, 781, 781]}}, "density_of_states": {"bin_width_cm-1": 40, "percent_of_modes": [0, 2, 5, 5, 7, 7, 9, 7, 6, 5, 4, 5, 8, 2, 5, 6, 6, 4, 4, 2]}, "mean_frequency_cm-1": 393, "mean_frequency_by_element_cm-1": {"Li": 332, "Sn": 210, "Te": 260, "O": 467}, "debye_temperature_of_the_mean_frequency_K": 755, "widest_gap_cm-1": 24, "branch_groups": [{"branches": 44, "range_cm-1": [0, 532], "kinetic_energy_percent": {"O": 49, "Li": 26, "Sn": 13, "Te": 12}}, {"branches": 16, "range_cm-1": [556, 785], "kinetic_energy_percent": {"O": 91}}], "zero_point_energy_meV_per_atom": 73.2, "vibrational_free_energy_meV_per_atom": {"50 K": 73, "100 K": 72, "200 K": 65, "298 K": 51, "600 K": -27, "1000 K": -184}, "vibrational_entropy_J_per_K_mol_atoms": {"50 K": 0.8, "100 K": 3.5, "200 K": 10.5, "298 K": 16.9, "600 K": 31.5, "1000 K": 43.6}, "isochoric_heat_capacity_J_per_K_mol_atoms": {"50 K": 2.0, "100 K": 6.4, "200 K": 13.9, "298 K": 18.2, "600 K": 22.8, "1000 K": 24.1}, "isochoric_specific_heat_at_298_K_J_per_g_K": 0.512, "mean_on_site_force_constant_N_per_m": {"Li": 52, "Sn": 437, "Te": 753, "O": 240}, "rms_displacement_along_one_axis_at_298_K_Å": {"Li": 0.133, "Sn": 0.063, "Te": 0.058, "O": 0.082}, "rms_displacement_along_one_axis_at_0_K_Å": {"Li": 0.093, "Sn": 0.031, "Te": 0.028, "O": 0.055}, "rms_displacement_by_axis_at_298_K_Å": {"Li": {"a": 0.114, "b": 0.146, "c": 0.136}, "Sn": {"a": 0.071, "b": 0.056, "c": 0.061}, "Te": {"a": 0.064, "b": 0.053, "c": 0.055}, "O": {"a": 0.086, "b": 0.075, "c": 0.083}}}, "structure": {"cell": {"a": 4.915, "b": 5.208, "c": 8.541}, "sites": [["Li", "2a", 0, 0, 0], ["Li", "2b", 0, 0.5, 0.3814], ["Sn", "2a", 0, 0, 0.5929], ["Te", "2b", 0, 0.5, 0.7837], ["O", "4c", 0.208, 0.1886, 0.7765], ["O", "4c", 0.2069, 0.6615, 0.6152], ["O", "4c", 0.266, 0.1601, 0.4362]], "relaxed_in": "r²SCAN", "starting_structure": "a measured one from the Crystallography Open Database"}, "ground_state": {"method": "r²SCAN", "program": "dft", "energy_above_hull_meV_per_atom": 0, "magnetic_order": "none"}, "notes_on_the_results": {"notes": ["The zone's boundary is listed only where a wave doubles the cell. The softest mode there has 36% of its kinetic energy on Te, 31% on Sn and 30% on O.", "The remaining notes are on the crystal's structure and ground state.", "The crystal's relaxation moved far from the starting structure."]}, "run_times": {"this_property": ["r²SCAN single point, 35 runs (20 atoms, 64 k-points): 16 to 23 s each on 4 vCPUs (AMD EPYC), summing to 12 min.", "r²SCAN single point, 107 runs (40 atoms, 32 k-points): 10 to 20 s each on 16 vCPUs (AMD EPYC), summing to 26 min.", "r²SCAN DFPT permittivity and Born charges with their ground state (20 atoms, 48 k-points, further k-points of its own for the field's response): 14 s on 16 vCPUs (AMD EPYC).", "phonopy, phonon spectrum and thermal properties from given force constants (20 atoms): 4 s on 4 vCPUs (AMD EPYC).", "phonopy, phonon density of states from given force constants (20 atoms): 3 s on 4 vCPUs (AMD EPYC).", "phonopy, phonon dispersion from given force constants (20 atoms): 2 s on 4 vCPUs (AMD EPYC).", "Together these used 7.7 vCPU-hours."]}}